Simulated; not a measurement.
{"fragment": "Co(iPr-dad)2", "formula": "CoC16H32N4", "abbreviations": {"iPr-dad": "1,4-diisopropyl-1,4-diazabutadiene, C8H16N2"}, "face": "CoSi(100)", "about": "Part of a network of reactions for the thermal atomic layer deposition of CoSi on itself. The slab was cut from the crystal at rev-vdW-DF2's lattice (a = 4.419 Å), and is 7.5 Å thick, with its lowest 50% of atoms held and Co and Si outermost. In rev-vdW-DF2 it had the lowest surface energy, by only 1 to 3%, of 29 endings of 6 low-index faces that aren't polar, each in its smallest cell, at chemical potentials midway between those of the film's equilibria with its two neighbouring solids. In rev-vdW-DF2's tests of this slab with Cl, CO and an adatom, a finer k-mesh than the energies' moved an energy of adsorption by up to 0.008 eV (0.5%), a wider cell (where the site was the same) by 0.005 eV (0.3%), and more held layers by 0.01 eV (0.7%), where the percentages are of those energies' mean size. The clean slab has no moment in rev-vdW-DF2, but r²SCAN+rVV10 has a magnetic state that is 20 meV an atom lower, which isn't used.", "method": "Plane-wave PAW DFT. rev-vdW-DF2 made the structures and vibrations, from starts that learned potentials proposed, and r²SCAN+rVV10, optB88-vdW and RPBE are single points on those structures. optB88-vdW is close kin to rev-vdW-DF2, so their agreement shows little, and RPBE has no dispersion, so it binds large fragments too weakly. A star marks what is adsorbed. Each fragment is alone in its cell on a clean face, where a film that grows is crowded and rough. Energies are electronic, with no zero-point energy unless they say so. The slab is Co64Si64, with its lowest 64 atoms held, in a cell of 1.56 nm² by 30 Å, with a dipole correction. Its k-mesh is 2×2 shifted for structures and 2×2 shifted for energies, which are extrapolated from a Gaussian smearing of 0.2 eV. Each energy had a search for lower electronic states. rev-vdW-DF2's also tested for a magnet, and the other methods have spin only where it found one. Free molecules and solids were relaxed in rev-vdW-DF2 too, in cells and meshes of their own, and each method has one cutoff for them and the slab. Atoms count as bonded within 1.22 times the sum of their covalent radii plus 0.1 Å, and hollows of different stacking aren't told apart. Wavenumbers are with the slab held still, so by the reduced mass the stretch of a bond to one of its atoms is too low, by up to about half where that atom is much the lighter.", "search": "The learned potential PET-MAD relaxed 112 starts, which were made by bringing the free molecule down onto the face, so a form that lies behind a barrier isn't among them. It then tried 96 changes to the lowest. Another learned potential relaxed 144 more starts. DFT relaxed 4 of the proposed structures. Its metal stayed off the slab. ", "known_errors": ["Against 9 binding energies of H, O and small molecules on Ru, Rh and Ir, derived from measurements, the mean absolute error was 0.33 eV (29% of the mean size) in rev-vdW-DF2, 0.49 (43%) in r²SCAN+rVV10, 0.33 (29%) in optB88-vdW and 0.29 (25%) in RPBE. In rev-vdW-DF2, all of them were too strong. RPBE's error is mostly that of NH₃ and two alkanes, which it binds too weakly or not at all. In rev-vdW-DF2, 7 differences between them of over 0.2 eV (0.61 on average) were 25% off, and 100% had the right sign. So rev-vdW-DF2 missed our pass mark (0.2 eV and 25%, with differences under 50% off and 85% right in sign). Trends between faces are barely tested. No measured case had a halogen, a precursor or a large ligand, or was on Mo or a compound.", "In all 26 whole reactions that were checked against tabulated enthalpies (of metal halides, carbonyls and RuO₄), all four methods put the way from the gaseous precursor to the film too far uphill, by a mean 1.6 to 1.9 eV a molecule (47% to 57% of the mean size). Their spread doesn't show this error, and how it's shared among the steps is unknown.", "A random 75 early fragments were searched again, about three times as hard and from another seed. In rev-vdW-DF2 that found a state over 0.1 eV lower (3% of a mean formation energy) in 6 of them, by at most 0.8 eV. The larger ones among them had had about 50 to 65 starts on PET-MAD, where later ones have 112."], "adsorption_energy_eV": {"reaction": "Co(iPr-dad)2(g) → Co(iPr-dad)2*", "unpaired_electrons_in_the_gas": 1, "rev-vdW-DF2": -2.17, "r²SCAN+rVV10": -2.12, "optB88-vdW": -2.29, "RPBE": 0.75, "range": "3.04 eV, 166% of their mean size (0.17 eV without RPBE)", "signs": "differ, but only by RPBE's"}, "formation_energy_eV": {"reaction": "Co(solid) + 16 CH4(g) + 4 NH3(g) → Co(iPr-dad)2* + 22 H2(g)", "rev-vdW-DF2": 13.86, "r²SCAN+rVV10": 15.73, "optB88-vdW": 13.34, "RPBE": 20.38, "range": "7.04 eV, 44% of their mean size (2.39 eV without RPBE)", "signs": "agree"}, "desorption": {"about": "Whole, by detailed balance with an ideal gas, assuming that every collision sticks with no barrier, on 15 sites a nm². It may react sooner. The adsorbate's atoms vibrate harmonically on a rigid slab, with imaginary modes and those under 50 cm⁻¹ raised to that, which understates the entropy of what is loosely bound.", "°C": [200, 300, 400], "rev-vdW-DF2_zero_point_change_on_adsorbing_eV": 0.02, "free_energy_of_adsorption_at_10_Pa_eV": {"rev-vdW-DF2": [-0.34, 0.04, 0.42], "r²SCAN+rVV10": [-0.29, 0.09, 0.47], "optB88-vdW": [-0.46, -0.08, 0.3]}, "log10_rate_constant_per_s": {"rev-vdW-DF2": [0.0, 4.0, 6.7], "r²SCAN+rVV10": [0.5, 4.4, 7.1], "optB88-vdW": [-1.3, 2.9, 5.8], "range": [1.8, 1.5, 1.3]}, "unbound_at_this_structure_or_too_weakly_bound_for_a_rate_in": ["RPBE"]}, "in_rev-vdW-DF2": {"bonded": "H to 1 Co; N to 1 Si; C to 1 Co", "bonds_to_the_slab_Å": {"H30–Co(s)": [1.82], "N38–Si(s)": [2.05], "C39–Co(s)": [2.03]}, "own_bonds_Å": {"C2–C6": 1.53, "C6–C8": 1.53, "Co1–N12": 1.87, "C6–N12": 1.47, "N12–C13": 1.33, "C13–C15": 1.4, "Co1–N17": 1.86, "C15–N17": 1.34, "N17–C18": 1.48, "C18–C20": 1.53, "C18–C24": 1.53, "C28–C32": 1.52, "C32–C34": 1.53, "Co1–N38": 1.97, "C32–N38": 1.5, "N38–C39": 1.5, "C39–C41": 1.44, "Co1–N43": 1.88, "C41–N43": 1.31, "N43–C44": 1.47, "C44–C46": 1.53, "C44–C50": 1.53}, "bader_charge_e": -0.36, "bader_charges_e": {"Co1": 0.92, "C2": 0.0, "C6": 0.34, "C8": 0.01, "N12": -1.06, "C13": 0.47, "C15": 0.44, "N17": -1.02, "C18": 0.34, "C20": 0.03, "C24": 0.03, "C28": 0.01, "C32": 0.3, "C34": 0.02, "N38": -1.15, "C39": 0.09, "C41": 0.53, "N43": -1.12, "C44": 0.35, "C46": 0.02, "C50": 0.01}, "work_function_eV": {"clean": 4.79, "with_it": 3.44}, "d_band_centre_of_the_bonded_atoms_when_clean_eV": -1.05, "moment_of_the_cell_μB": 0.05, "largest_move_of_a_slab_atom_Å": 0.26, "wavenumbers_cm-1": "44 49 63 67 73 77 84 85 96 102 110 130 133 145 150 170 184 190 203 214 225 230 241 248 252 266 272 280 288 312 318 325 342 349 361 387 405 410 413 432 447 460 475 495 522 538 549 581 591 608 622 670 687 736 752 816 821 826 828 847 855 877 887 890 904 904 916 920 924 930 941 948 984 1008 1057 1058 1078 1089 1103 1105 1105 1109 1122 1134 1149 1151 1155 1156 1212 1255 1258 1281 1283 1290 1290 1295 1300 1305 1311 1326 1338 1346 1348 1352 1355 1355 1366 1368 1383 1387 1392 1405 1429 1430 1433 1436 1437 1439 1442 1446 1447 1448 1457 1459 1466 1477 1512 2626 2640 2740 2846 2924 2931 2934 2936 2945 2951 2951 2952 2969 2971 2978 2992 2996 2998 2999 3006 3008 3008 3017 3017 3021 3022 3024 3025 3043 3045 3084 3103", "poses_and_their_eV_above_it_on_the_structures_mesh": [["H to 1 Co; N to 1 Si; C to 1 Co", 0.0], ["C to 1 Co", 0.17], ["N to 1 Co; C to 1 Co", 0.52]], "structure_Å": "Co1 0.00 0.00 3.66; C2 -3.32 -0.07 2.75; H3 -4.03 0.04 1.88; H4 -2.62 -0.90 2.56; H5 -3.96 -0.34 3.61; C6 -2.58 1.24 2.98; H7 -2.04 1.48 2.05; C8 -3.54 2.39 3.29; H9 -4.21 2.15 4.12; H10 -4.16 2.57 2.40; H11 -3.00 3.32 3.53; N12 -1.55 0.99 4.00; C13 -1.85 1.15 5.29; H14 -2.75 1.66 5.63; C15 -0.92 0.55 6.15; H16 -0.91 0.69 7.23; N17 -0.01 -0.20 5.51; C18 1.08 -0.76 6.33; H19 1.77 -1.25 5.64; C20 0.53 -1.80 7.31; H21 1.36 -2.33 7.81; H22 -0.09 -2.55 6.79; H23 -0.09 -1.33 8.09; C24 1.89 0.32 7.07; H25 1.27 0.86 7.81; H26 2.72 -0.16 7.61; H27 2.31 1.05 6.37; C28 0.05 3.31 2.59; H29 0.35 4.36 2.47; H30 -0.68 3.05 1.77; H31 -0.56 3.22 3.51; C32 1.26 2.40 2.63; H33 1.98 2.77 1.87; C34 1.94 2.52 4.00; H35 1.24 2.28 4.80; H36 2.30 3.56 4.13; H37 2.81 1.85 4.08; N38 0.97 0.98 2.25; C39 2.26 0.28 2.00; H40 3.15 0.91 2.15; C41 2.29 -1.01 2.64; H42 3.17 -1.64 2.57; N43 1.21 -1.39 3.29; C44 0.98 -2.79 3.71; H45 0.78 -2.76 4.79; C46 -0.30 -3.29 3.05; H47 -1.15 -2.64 3.28; H48 -0.53 -4.32 3.36; H49 -0.16 -3.31 1.94; C50 2.16 -3.72 3.46; H51 3.08 -3.39 3.97; H52 2.38 -3.82 2.38; H53 1.91 -4.72 3.84; Co(s) -0.57 3.04 -0.04; Si(s) 0.49 0.93 0.26; Co(s) 2.58 -0.16 0.04"}, "notes_on_the_results": {"doubts": ["It has a moment, but r²SCAN+rVV10 would make the whole slab a magnet. So that method ran without spin, and its energy includes rev-vdW-DF2's change with spin, of -0.00 eV."]}, "run_times": ["a search for a fragment's poses with the learned potential PET-MAD (181 atoms): 3,180 s on 16 vCPUs (Intel Xeon).", "relaxations with a learned potential, and not DFT (181 atoms): 63 s on one shared H100.", "rev-vdW-DF2 relaxation of a slab, 6 runs (128 to 181 atoms): 64 to 2,560 s each on 16 vCPUs (AMD EPYC, Intel Xeon).", "rev-vdW-DF2 single point on a slab, with a search for lower electronic states, 4 runs (128 to 181 atoms): 52 to 2,209 s each on 16 vCPUs (AMD EPYC).", "r²SCAN+rVV10 single point on a slab, with a search for lower electronic states, 2 runs (128 to 181 atoms): 351 to 621 s each on 16 vCPUs (AMD EPYC, Intel Xeon).", "optB88-vdW single point on a slab, with a search for lower electronic states, 2 runs (128 to 181 atoms): 91 to 1,491 s each on 16 vCPUs (AMD EPYC).", "RPBE single point on a slab, with a search for lower electronic states, 2 runs (128 to 181 atoms): 64 to 569 s each on 16 vCPUs (AMD EPYC).", "rev-vdW-DF2 force constants of an adsorbate by finite differences in the DFT code, 9 runs (181 atoms): 2,187 to 13,039 s each on 16 vCPUs (AMD EPYC, Intel Xeon)."]}